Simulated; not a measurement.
{"formula": "MgZnPdO4", "space_group": "Imma", "property": "phonon spectrum", "method": {"name": "harmonic phonons by finite displacements in r²SCAN", "program": "The DFT code for the forces and phonopy 4.13 for the interpolation, with our own scripts for the force constants and sums", "known_error": "In our tests of r²SCAN on insulators without moments, the highest optical frequency at Γ, without any longitudinal shift, was typically 1.3% from the measured one (91 crystals) and the entropy at 298 K 1.2% (62), with nine in ten within about 6 and 4%, but one soft polar mode was 30% too low."}, "notes": ["The force constants are from frozen waves at 5 distinct wavevectors, on a superlattice that is at least 11 Å across.", "The LO–TO splitting is from Born charges and ε∞ found by perturbation theory with r²SCAN.", "The optical frequencies at Γ are without the shift of the longitudinal modes.", "The sums over the modes are given whether or not the crystal survives to each temperature, and leave out anharmonicity and thermal expansion.", "An instability between the calculated wavevectors could be missed, as could a weak one to a uniform strain.", "The Debye temperature is that of a Debye spectrum with the same mean frequency, and can lie far from the usual one, which rests on the sound waves.", "The dispersion's lines are in the reciprocal axes of the conventional cell, and run from Γ up to the wave that doubles the primitive cell. A point with * is interpolated, which is least sure for the lowest branches, and can make a real mode imaginary. At ζ = 0 the longitudinal modes have their shift for that direction.", "Wavevectors q are in the reciprocal axes of the conventional cell.", "The remaining notes are on the crystal's structure and ground state.", "The gap of an oxide of Zn, Cd, In or tetravalent Sn in r²SCAN is often half the real one."], "structure": {"cell": {"a": 5.909, "b": 6.044, "c": 8.466}, "sites": [["Mg", "4c", 0.25, 0.25, 0.25], ["Zn", "4e", 0, 0.25, 0.6468], ["Pd", "4a", 0, 0, 0], ["O", "8h", 0, 0.0209, 0.2368], ["O", "8i", 0.2274, 0.25, 0.0026]], "relaxed_in": "r²SCAN", "starting_structure": "a calculated one from the Alexandria database"}, "values": {"has_imaginary_modes": false, "highest_frequency_cm-1": 687, "optical_frequencies_at_gamma_cm-1": [137, 147, 161, 170, 173, 177, 192, 195, 197, 300, 312, 326, 330, 347, 348, 372, 376, 455, 458, 458, 474, 476, 481, 492, 497, 499, 511, 513, 517, 526, 529, 544, 563, 582, 584, 602, 616, 648, 661], "highest_longitudinal_frequency_at_gamma_cm-1": 687, "frequencies_at_zone_boundary_cm-1": {"q = (1/2, 0, 1/2)": [84, 90, 122, 131, 135, 168, 173, 175, 185, 186, 233, 265, 282, 319, 320, 328, 342, 375, 377, 416, 419, 439, 447, 467, 468, 486, 500, 503, 504, 506, 525, 527, 533, 535, 538, 552, 579, 596, 606, 617, 645, 676], "q = (0, 1/2, 1/2)": [101, 106, 109, 118, 154, 157, 170, 180, 181, 191, 220, 235, 247, 291, 307, 318, 352, 356, 401, 412, 423, 439, 453, 477, 479, 491, 492, 493, 506, 510, 521, 528, 540, 547, 563, 568, 571, 577, 630, 633, 640, 674], "q = (0, 0, 1)": [112, 116, 127, 134, 145, 159, 166, 181, 185, 198, 226, 228, 283, 289, 299, 325, 353, 375, 408, 423, 439, 439, 446, 475, 476, 480, 489, 495, 499, 502, 505, 525, 542, 563, 570, 577, 580, 580, 587, 599, 650, 657], "q = (1/2, 1/2, 0)": [117, 117, 135, 135, 148, 148, 174, 174, 209, 209, 239, 239, 279, 279, 307, 307, 356, 356, 401, 401, 438, 438, 447, 447, 491, 491, 503, 503, 515, 515, 534, 534, 537, 537, 559, 559, 577, 577, 624, 624, 641, 641]}, "dispersion_cm-1": {"(ζ, 0, 0)": {"ζ = 0": [0, 0, 0, 147, 161, 170, 173, 174, 177, 192, 195, 197, 300, 312, 330, 336, 347, 348, 372, 376, 456, 458, 458, 474, 476, 481, 497, 499, 511, 513, 517, 525, 526, 529, 544, 563, 584, 602, 615, 641, 648, 661], "ζ = 1/2*": [87, 101, 133, 139, 141, 145, 177, 179, 186, 196, 214, 261, 278, 311, 325, 337, 350, 365, 385, 403, 429, 439, 454, 458, 479, 488, 498, 501, 505, 509, 515, 524, 534, 535, 548, 565, 571, 600, 603, 615, 656, 657], "ζ = 1": [112, 116, 127, 134, 145, 159, 166, 181, 185, 198, 226, 228, 283, 289, 299, 325, 353, 375, 408, 423, 439, 439, 446, 475, 476, 480, 489, 495, 499, 502, 505, 525, 542, 563, 570, 577, 580, 580, 587, 599, 650, 657]}, "(0, ζ, 0)": {"ζ = 0": [0, 0, 0, 137, 147, 161, 170, 173, 177, 195, 195, 197, 300, 312, 326, 330, 347, 348, 373, 376, 455, 458, 458, 474, 476, 481, 492, 497, 499, 511, 513, 517, 529, 544, 563, 582, 584, 591, 602, 648, 661, 672], "ζ = 1/2*": [85, 107, 131, 145, 146, 157, 172, 173, 180, 189, 202, 241, 243, 298, 307, 325, 343, 362, 394, 410, 427, 433, 455, 482, 485, 493, 495, 499, 502, 507, 523, 529, 541, 546, 559, 559, 567, 603, 619, 634, 644, 662], "ζ = 1": [112, 116, 127, 134, 145, 159, 166, 181, 185, 198, 226, 228, 283, 289, 299, 325, 353, 375, 408, 423, 439, 439, 446, 475, 476, 480, 489, 495, 499, 502, 505, 525, 542, 563, 570, 577, 580, 580, 587, 599, 650, 657]}, "(0, 0, ζ)": {"ζ = 0": [0, 0, 0, 137, 147, 161, 170, 177, 185, 192, 195, 197, 304, 312, 326, 330, 347, 348, 372, 376, 455, 458, 471, 474, 481, 482, 492, 497, 499, 511, 513, 517, 526, 529, 563, 579, 582, 602, 615, 616, 648, 687], "ζ = 1/2*": [72, 76, 115, 115, 155, 158, 168, 176, 183, 185, 207, 210, 296, 305, 307, 338, 354, 365, 380, 401, 445, 450, 465, 469, 478, 478, 490, 494, 498, 501, 515, 523, 533, 535, 557, 579, 587, 595, 607, 614, 651, 673], "ζ = 1": [112, 116, 127, 134, 145, 159, 166, 181, 185, 198, 226, 228, 283, 289, 299, 325, 353, 375, 408, 423, 439, 439, 446, 475, 476, 480, 489, 495, 499, 502, 505, 525, 542, 563, 570, 577, 580, 580, 587, 599, 650, 657]}}, "density_of_states": {"bin_width_cm-1": 40, "percent_of_modes": [0, 1, 4, 8, 10, 5, 2, 6, 5, 5, 6, 7, 15, 11, 7, 5, 5, 0]}, "mean_frequency_cm-1": 390, "mean_frequency_by_element_cm-1": {"Mg": 358, "Zn": 180, "Pd": 269, "O": 481}, "debye_temperature_of_the_mean_frequency_K": 748, "widest_gap_cm-1": 0, "zero_point_energy_meV_per_atom": 72.5, "vibrational_free_energy_meV_per_atom": {"50 K": 72, "100 K": 71, "200 K": 65, "298 K": 51, "600 K": -24, "1000 K": -180}, "vibrational_entropy_J_per_K_mol_atoms": {"50 K": 0.7, "100 K": 3.2, "200 K": 9.9, "298 K": 16.3, "600 K": 31.0, "1000 K": 43.1}, "isochoric_heat_capacity_J_per_K_mol_atoms": {"50 K": 1.9, "100 K": 6.0, "200 K": 13.7, "298 K": 18.3, "600 K": 22.9, "1000 K": 24.2}, "isochoric_specific_heat_at_298_K_J_per_g_K": 0.493, "mean_on_site_force_constant_N_per_m": {"Mg": 205, "Zn": 161, "Pd": 602, "O": 233}, "rms_displacement_along_one_axis_at_298_K_Å": {"Mg": 0.07, "Zn": 0.076, "Pd": 0.053, "O": 0.07}, "rms_displacement_along_one_axis_at_0_K_Å": {"Mg": 0.048, "Zn": 0.041, "Pd": 0.029, "O": 0.051}, "rms_displacement_by_axis_at_298_K_Å": {"Mg": {"a": 0.069, "b": 0.07, "c": 0.072}, "Zn": {"a": 0.087, "b": 0.066, "c": 0.075}, "Pd": {"a": 0.056, "b": 0.048, "c": 0.054}, "O": {"a": 0.072, "b": 0.066, "c": 0.071}}}, "ground_state": {"method": "r²SCAN", "program": "dft", "energy_above_hull_meV_per_atom": 0, "magnetic_order": "none"}, "notes_on_the_results": {"notes": ["The zone's boundary is listed only where a wave doubles the cell. The softest mode there has 50% of its kinetic energy on Pd, 23% on O and 22% on Zn.", "The spectrum has no gap wider than 6 cm⁻¹."]}, "run_times": {"this_property": ["r²SCAN single point (14 atoms, 6×6×6 k-mesh): 22 s on 4 vCPUs (AMD EPYC).", "r²SCAN single point, 64 runs: from 13 s (14 atoms, 6×6×6 k-mesh) to 42 s (28 atoms, 108 k-points) on 16 vCPUs (AMD EPYC), summing to 26 min.", "r²SCAN DFPT permittivity and Born charges with their ground state (14 atoms, 144 k-points, further k-points of its own for the field's response): 37 s on 16 vCPUs (AMD EPYC).", "phonopy, phonon spectrum and thermal properties from given force constants (14 atoms): 6 s on 4 vCPUs (AMD EPYC).", "phonopy, phonon density of states from given force constants (14 atoms): 3 s on 4 vCPUs (AMD EPYC).", "phonopy, phonon dispersion from given force constants (14 atoms): 1 s on 4 vCPUs (AMD EPYC).", "Together these used 7.0 vCPU-hours."]}}